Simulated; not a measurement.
{"formula": "CaSc2S3", "space_group": "P-3m1", "property": "surface energy and work function", "of": {"face": "(1 0 -1 1)", "terminations": ["Ca, with S at 0.46 Å beneath it as cut", "S, with Sc at 0.51 Å beneath it as cut"]}, "method": {"name": "r²SCAN on a slab", "program": "dft", "known_error": "In our r²SCAN tests, work functions were 0.2 eV too low on average and up to 0.7 (37 faces of 16 crystals), and five elements' mean surface energies within 21% of measurement; compounds' are untested."}, "notes": ["The surface stress is rough: in our test on one face of a metal, it went from 0.8 to 1.9 N/m with the mesh and the thickness.", "The cut breaks 10.7 Sc–S (2.58 to 2.68 Å) and 8.0 Ca–S (2.78 Å) bonds per nm², for the two new faces together.", "The slab's two sides differ, so its energy and stress are their means, and any pair of numbers is in the order of the terminations.", "The slab is bare and stoichiometric. A learned potential (PET-OMat) chose its cut and starting positions, from which r²SCAN relaxed it, with its middle held. A reconstruction may have been missed, and no other thickness was tried."], "values": {"mean_surface_energy_J_per_m2": 0.9, "work_function_eV": [2.83, 3.83], "mean_tensile_surface_stress_averaged_over_directions_N_per_m": 0.9, "outer_atoms_move_out_from_slab_middle_A": [{"Ca": 0.02}, {"S": 0.01}]}, "structure": {"cell": {"a": 3.786, "c": 9.287}, "sites": [["Ca", "1a", 0, 0, 0], ["Sc", "2d", "1/3", "2/3", 0.3515], ["S", "1b", 0, 0, 0.5], ["S", "2d", "1/3", "2/3", 0.8157]], "relaxed_in": "r²SCAN", "starting_structure": "a calculated one from the Open Quantum Materials Database", "slab": {"atoms": 30, "thickness_A": 15.5, "surface_cell": {"a": 3.79, "b": 10.03, "gamma": 79.1}}}, "ground_state": {"method": "r²SCAN", "program": "dft", "energy_above_hull_meV_per_atom": 26, "magnetic_order": "none"}, "notes_on_the_results": {"notes": ["Another cut of this face gives 0.91 J/m²."]}, "run_times": {"this_property": ["The learned potential PET-OMat, first guess at the structure, which DFT may not use (6 atoms): 8 s on 4 vCPUs (Intel Xeon).", "The learned potential PET-OMat, screening and relaxations of candidate slabs, 3 runs (at most 112 atoms): from 28 s (1 face) to 2.4 min (14 faces) on 16 vCPUs (AMD EPYC), summing to 3.8 min.", "r²SCAN relaxation in a fixed cell, 4 runs (cell with vacuum): from 26 s (24 atoms, 60 k-points, 4 steps) to 2.2 min (60 atoms, 20 k-points, 6 steps) on 16 vCPUs, summing to 4.3 min.", "r²SCAN single point, 6 runs: from 13 s (12 atoms, 945 k-points) to 97 s (60 atoms, 48 k-points, cell with vacuum) on 16 vCPUs, summing to 5.0 min.", "r²SCAN single point, 2 runs (6 atoms): 98 s (1,875 k-points) and 1.7 min (1,890 k-points) on 4 vCPUs (Intel Xeon).", "Together these used 3.7 vCPU-hours.", "These runs were for 4 cuts of its faces together."]}}